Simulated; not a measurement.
{"formula": "LaIrPtIn5", "space_group": "Imm2", "property": "plasma frequency and Fermi velocity", "method": {"name": "r²SCAN", "program": "The DFT code and BoltzTraP2 26.3.1", "known_error": "In our tests on 28 metals, its plasma frequencies missed the measured ones by 13% in the median and were mostly too high, most of all in the magnets Fe and FeSn, at 1.7 and 2.6 times the measured."}, "notes": ["BoltzTraP2 interpolated the bands from 192 irreducible k-points. The sums over the Fermi surface are at 300 K, without spin–orbit coupling. The plasma frequency is Drude's, unscreened. All electrons are taken to have one mean free path λ, which isn't calculated. Correlations that make electrons heavier are left out."], "values": {"plasma_frequency_eV": 4.31, "rms_fermi_velocity_1e5_m_per_s": 7.58, "resistivity_times_mean_free_path_1e-16_ohm_m2": 21.4, "lowest_plasma_frequency_eV": 3.84, "highest_plasma_frequency_eV": 4.6, "resistivity_times_mean_free_path_along_best_axis_1e-16_ohm_m2": 17.9, "resistivity_times_mean_free_path_along_worst_axis_1e-16_ohm_m2": 26.2}, "structure": {"cell": {"a": 4.303, "b": 8.208, "c": 10.336}, "sites": [["La", "2a", 0, 0, 0], ["Ir", "2b", 0, 0.5, 0.2676], ["Pt", "2b", 0, 0.5, 0.7523], ["In", "2b", 0, 0.5, 0.0106], ["In", "4d", 0, 0.1895, 0.6665], ["In", "4d", 0, 0.1922, 0.3566]], "relaxed_in": "r²SCAN", "starting_structure": "a calculated one from the Open Quantum Materials Database"}, "ground_state": {"method": "r²SCAN", "program": "dft", "energy_above_hull_meV_per_atom": 45, "magnetic_order": "none"}, "notes_on_the_results": {"notes": ["The plasma frequency is 4.60 eV along a, 4.45 along c and 3.84 along b, with a root mean square of 4.31. On their own k-mesh, these sums have 0.28 states per eV and atom at the Fermi level.", "The resistivity times λ is 17.9 × 10⁻¹⁶ Ω m² along a, 21.5 along c and 26.2 along b, with a harmonic mean of 21.4."]}, "run_times": {"this_property": ["r²SCAN single point with band energies (8 atoms, 288 k-points, bands at 78 k-points): 33 s on 4 vCPUs (AMD EPYC).", "r²SCAN single point with band energies, 2 runs (8 atoms, 288 k-points): 16 s (bands at 192 k-points) and 25 s (bands at 320 k-points) on 16 vCPUs (AMD EPYC).", "BoltzTraP2, band interpolation and Boltzmann transport, 2 runs (8 atoms, 5 bands): 9 s (78 irreducible k-points) and 10 s (192 irreducible k-points) on 4 vCPUs (AMD EPYC).", "Together these used 14 vCPU-minutes."]}}